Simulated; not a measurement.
{"formula": "C11H10N2", "space_group": "P-1", "property": "band gap", "method": {"name": "HSE06, without phonons or spin–orbit coupling, but for the values that name the coupling", "program": "dft", "known_error": "In our tests on crystals of molecules or rare-gas atoms, HSE06's gap was 2 to 4.6 eV narrower than our G₀W₀'s and 3.8 narrower than one measured band gap, though 0.3 above one edge of absorption."}, "notes": ["HSE06's band edges were sought on its k-mesh, at points where the ground state's bands lie at or near their edges, and where its own levels pointed to a narrower gap. So a place that symmetry doesn't fix is usually taken from those bands, and is only rough.", "Coordinates of k are in the reciprocal axes of the conventional cell."], "structure": {"cell": {"a": 7.427, "b": 7.751, "c": 8.715, "alpha": 98.84, "beta": 98.48, "gamma": 117.64}, "sites": [["C", "2i", 0.0055, 0.0802, 0.2771], ["C", "2i", 0.0298, 0.3736, 0.6518], ["C", "2i", 0.0376, 0.0929, 0.7405], ["C", "2i", 0.1889, 0.4345, 0.9076], ["C", "2i", 0.1903, 0.605, 0.872], ["C", "2i", 0.2771, 0.4328, 0.0582], ["C", "2i", 0.2803, 0.7817, 0.9933], ["C", "2i", 0.3675, 0.6099, 0.1791], ["C", "2i", 0.3674, 0.784, 0.1466], ["C", "2i", 0.4611, 0.6144, 0.3455], ["C", "2i", 0.4608, 0.9723, 0.279], ["H", "2i", 0.0264, 0.2288, 0.2924], ["H", "2i", 0.0542, 0.711, 0.4706], ["H", "2i", 0.2761, 0.2989, 0.0816], ["H", "2i", 0.2812, 0.9152, 0.9692], ["H", "2i", 0.3719, -0.0299, 0.6715], ["H", "2i", 0.3646, 0.6223, 0.4273], ["H", "2i", 0.3823, 0.2543, 0.6036], ["H", "2i", 0.3851, 0.9452, 0.3781], ["H", "2i", 0.4444, 0.0903, 0.2361], ["H", "2i", 0.4725, 0.4792, 0.3462], ["N", "2i", 0.0836, 0.2849, 0.7636], ["N", "2i", 0.0909, 0.5621, 0.7116]], "relaxed_in": "r²SCAN+rVV10", "starting_structure": "a measured one from the Crystallography Open Database"}, "values": {"band_gap_eV": 4.37, "gap_type": "direct", "valence_top_at": "near k = (−0.24, 0.11, 0.46)", "conduction_bottom_at": "near k = (−0.24, 0.11, 0.46)", "least_direct_gap_eV": 4.37, "band_gap_with_spin_orbit_eV": 4.37}, "ground_state": {"method": "r²SCAN+rVV10", "program": "dft", "energy_above_hull_meV_per_atom": 260, "band_gap_eV": 3.61, "magnetic_order": "none"}, "notes_on_the_results": {"notes": ["Spin–orbit coupling doesn't change the gap in r²SCAN on this structure, and so is taken not to change HSE06's.", "The remaining notes are on the crystal's structure and ground state.", "Its volume ends 6% smaller than in the measured structure from which it began. The calculation leaves out thermal and zero-point expansion."]}, "run_times": {"this_property": ["HSE06 single point with band energies (46 atoms, 18 k-points, bands at 9 k-points): 26 s on 16 vCPUs (AMD EPYC).", "r²SCAN single point, 2 runs (46 atoms): 6 s (3×3×3 k-mesh) and 12 s (100 k-points) on 16 vCPUs (AMD EPYC).", "r²SCAN single point with band energies, 3 runs (46 atoms, 3×3×3 k-mesh): from 10 s (bands at 27 k-points) to 12 s (bands at 76 k-points) on 16 vCPUs (AMD EPYC), summing to 32 s.", "r²SCAN+SOC single point with band energies (46 atoms, 3×3×3 k-mesh, with a search for the band edges over many further k-points): 24 s on 16 vCPUs (AMD EPYC).", "Together these used 27 vCPU-minutes.", "Of these, the runs added for a study of the band edges with spin–orbit coupling (methods run: r²SCAN, r²SCAN+SOC) used 20 vCPU-minutes.", "A calculation may also rest on runs that weren't added for it."]}}